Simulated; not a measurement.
{"formula": "Ca0.125Sr0.875V4O9", "space_group": "P4/n", "property": "random alloy", "of": {"alloy": "Ca1-xSrxV4O9", "x": 0.875}, "method": {"name": "r²SCAN+U (U = 1 eV on V) on a special quasirandom cell of 112 atoms, at 0 K and without the entropy of mixing; the gap is HSE06's without spin–orbit coupling, from that cell's highest filled level to its lowest empty one", "program": "The DFT code, and icet 4.0 for the arrangement", "known_error": "In our tests on seven magnetic oxides of Ti or V, HSE06's gap was 0.9 to 2.2 eV wider than the measured one."}, "notes": ["The gap is that of one small arrangement, whose outermost levels may lie on a few atoms, so it can differ in a larger cell.", "In our tests two codes' mixing energies differed by up to 1.3 meV per atom, which here would be 0.17 eV in the interaction parameter.", "HSE06 can hold up the moments of an open d shell, and open a false gap in a compound that is really a metal, or make a real gap far too wide.", "r²SCAN+U can choose the wrong magnetic order for an end member, or give one to a crystal that really has none.", "The cell holds a single Ca atom, so it shows an isolated impurity and no clusters.", "The distances are means over each shared site's 8 nearest atoms.", "The formation energy is relative to fcc Ca, fcc Sr (ferromagnetic in r²SCAN, unlike the real metal; the moments lower that metal by about 8 meV per Sr atom), V's fitted energy and O₂'s fitted energy."], "caution": "Some of these results are doubtful; see the notes after them.", "structure": {"origin_choice": 2, "cell": {"a": 8.35, "c": 5.267}, "sites": [[{"Ca": 0.125, "Sr": 0.875}, "2c", 0.25, 0.25, 0.3523], ["V", "8g", 0.0374, 0.6588, 0.1224], ["O", "2a", 0.25, 0.75, 0], ["O", "8g", -0.0063, 0.326, 0.5775], ["O", "8g", 0.0421, 0.1427, 0.0309]], "relaxed_in": "r²SCAN+U", "starting_structure": "one between the relaxed CaV4O9 and SrV4O9, both begun in the structure of CaV4O9, which is a measured one from the Crystallography Open Database"}, "values": {"band_gap_eV": 3.99, "mixing_energy_meV_per_atom": 0.8, "interaction_parameter_eV_per_shared_site": 0.107, "formation_energy_eV_per_atom": -2.654, "net_spin_moment_μB_per_atom": 0.0, "mean_sizes_of_spin_moments_in_atomic_spheres_μB": {"V": 0.7}, "density_g_per_cm3": 3.88, "volume_Å3_per_atom": 13.12, "volume_above_vegards_law_percent": -0.4, "mean_nearest_neighbour_distances_Å": {"Ca–O": 2.47, "Sr–O": 2.57}}, "ground_state": {"method": "r²SCAN+U", "program": "dft", "energy_above_hull_meV_per_atom": 16}, "notes_on_the_results": {"notes": ["Among measured and predicted phases the hull is of Sr2V3O9 (Cc), V5O9 (P-1), V6O11 (P-1) and CaV3O7 (Pnma), and lies 15 meV per atom below the end members in this structure, from which the mixing energy is taken.", "The cell's spins were started in the antiferromagnetic order that was found for SrV4O9, with its ions' orbitals filled as in the end members. No other start was tried, so a lower state may exist, and a real alloy's spins may be disordered. The mixing energy is taken from each end member's own lowest state, which for CaV4O9 is antiferromagnetic.", "A U can give moments to a compound with one d electron that really has none, as it does the metal SrVO₃, and VO₂, whose ions really pair. An end member here has similarly small moments, so the alloy's values may share that doubt.", "The structure is the supercell's average, in CaV4O9's symmetry, and the atoms lie up to 0.10 Å from its sites. A learned potential took the relaxation's first steps, and DFT finished it."]}, "run_times": {"this_property": ["The learned potential PET-OMat, first guess at the structure, which DFT may not use, 2 runs (28 atoms): 14 to 18 s each on 4 vCPUs.", "r²SCAN+U single point, 15 runs: from 8 s (28 atoms, 24 k-points, light settings) to 93 s (28 atoms, 128 k-points, spin-polarised) on 4 vCPUs, summing to 6.7 min.", "r²SCAN+U single point, 23 runs (spin-polarised): from 10 s (28 atoms, 24 k-points, light settings) to 74 s (28 atoms, 128 k-points) on 16 vCPUs (AMD EPYC), summing to 7.0 min.", "r²SCAN+U search for the lowest filling of the orbitals, 5 runs (spin-polarised, light settings): from 29 s to 86 s (both of those: 28 atoms, 8 k-points) on 4 vCPUs (Intel Xeon), summing to 4.3 min.", "r²SCAN+U relaxation, 3 runs (spin-polarised): from 16 s (28 atoms, 24 k-points, 7 steps) to 34 s (28 atoms, 24 k-points, 5 steps) on 16 vCPUs (AMD EPYC), summing to 71 s.", "r²SCAN+U single point with band energies (56 atoms, 64 k-points, bands at 29 k-points, spin-polarised): 5 s on one H100 GPU.", "r²SCAN+U single point with band energies (56 atoms, 64 k-points, bands at 11 k-points, spin-polarised): 1.8 min on 4 vCPUs (Intel Xeon 6975P-C).", "r²SCAN+U single point, 11 runs (28 atoms): from 12 s (24 k-points, light settings) to 33 s (24 k-points, spin-polarised, light settings) on 4 vCPUs (Intel Xeon), summing to 4.7 min.", "r²SCAN+U single point, 30 runs (spin-polarised): from 9 s (28 atoms, 24 k-points, light settings) to 13 min (112 atoms, 36 k-points) on 16 vCPUs (Intel Xeon), summing to 22 min.", "r²SCAN+U relaxation, 5 runs (spin-polarised): from 16 s (28 atoms, 16 k-points, 6 steps) to 4.3 min (112 atoms, 8 k-points, 5 steps) on 16 vCPUs (Intel Xeon), summing to 5.4 min.", "r²SCAN+U single point with band energies, 5 runs (spin-polarised): from 57 s (28 atoms, 128 k-points, bands at 48 k-points) to 17 min (112 atoms, 36 k-points, bands at 43 k-points) on 16 vCPUs (Intel Xeon), summing to 53 min.", "The learned potential PET-OMat, relaxations of the shaken end members, with the choice of their supercell (112 atoms): 36 s on 4 vCPUs (Intel Xeon).", "icet and the learned potential PET-OMat, search for a special quasirandom structure, and its relaxation to start DFT from (112 atoms): 27 s on 4 vCPUs (Intel Xeon).", "HSE06 single point (112 atoms, 4 k-points, spin-polarised): 3.1 min on 32 vCPUs (Intel Xeon).", "Together these used 26 vCPU-hours and 5 s of an H100.", "Its runs, timed or not, include those on its pure end members."]}}